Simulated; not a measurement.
{"formula": "RbAgZnCl4", "space_group": "P2_1/m", "property": "orbital make-up of the electronic states", "method": {"name": "r²SCAN+rVV10, with Löwdin's projections of the states", "program": "our DFT code", "known_error": "In our tests on 61 crystals, our DFT code and VASP agreed within 0.05 eV on a centre and 1 point on a share nine times in ten, but another choice of orbitals often changes a share by 10 to 60% of itself, and typically moves a centre by 0.1 eV, or by 0.3 for an early metal's d and 0.7 for a metal's p."}, "notes": ["Our DFT code projects the states on free atoms' orbitals, made orthogonal by Löwdin's method, and our own script averages over energy, so counts and shares are approximate.", "A shell's centre is the mean energy of the middle 80% of its filled states, over all its element's atoms, and its marks are the means around their 10% and 90% points. Its count includes its share of the bonds, so a formally empty shell has one too.", "In our tests against measurement (in arXiv:1505.05245 and arXiv:2007.11150), r²SCAN put the d states of Zn and Cd 1.6 to 3.2 eV too high.", "Energies are from the valence-band top, and states are counted down to −12 eV, or −17 for Rb 4p, Zn 3d and Cl 3p. A shell may have gaps between its marks, so its centre is a mean and needn't be a level. Weight in a distant band can pull a mark far out, and the centre too.", "The shares of the highest filled and the lowest empty state are means over any states that are degenerate with them. Those within 0.3 eV can differ, since a flatter band nearby can outweigh that state.", "These states are calculated without spin–orbit coupling, which would split Rb 4p.", "The remaining notes are on the crystal's structure and ground state.", "r²SCAN+rVV10 puts Cu's and Ag's filled d levels too high, so such a compound's gap is typically 1 to 2 eV too narrow, and can close."], "caution": "Some of these results are doubtful; see the notes after them.", "structure": {"cell": {"a": 6.188, "b": 6.965, "c": 8.809, "beta": 107.67}, "sites": [["Rb", "2e", 0.2458, 0.25, 0.4331], ["Ag", "2e", 0.3156, 0.25, 0.9684], ["Zn", "2e", 0.7094, 0.25, 0.8194], ["Cl", "2e", 0.8509, 0.25, 0.6131], ["Cl", "2e", 0.9618, 0.25, 0.0615], ["Cl", "4f", 0.4582, -0.0006, 0.7819]], "relaxed_in": "r²SCAN+rVV10", "starting_structure": "a calculated one from the Alexandria database"}, "values": {"filled_shells": {"Rb 4p": {"electrons_per_atom": 6.0, "centre_eV": -9.55, "lower_mark_eV": -9.6, "upper_mark_eV": -9.5}, "Ag 4d": {"electrons_per_atom": 9.9, "centre_eV": -1.5, "lower_mark_eV": -3.1, "upper_mark_eV": -0.4}, "Zn 3d": {"electrons_per_atom": 10.0, "centre_eV": -5.78, "lower_mark_eV": -5.9, "upper_mark_eV": -4.4}, "Cl 3p": {"electrons_per_atom": 5.7, "centre_eV": -2.32, "lower_mark_eV": -4.3, "upper_mark_eV": -0.8}}, "shares_within_0.3_eV_of_the_valence_band_top_percent": {"Cl 3p": 50, "Ag 4d": 48, "the rest": 1}, "shares_within_0.3_eV_of_the_conduction_band_bottom_percent": {"Cl 3p": 10, "the rest": 90}, "shares_of_the_highest_filled_state_percent": {"Cl 3p": 55, "Ag 4d": 44, "Zn 3d": 1, "the rest": 1}, "shares_of_the_lowest_empty_state_percent": {"Cl 3p": 7, "the rest": 92}}, "ground_state": {"method": "r²SCAN+rVV10", "program": "our DFT code", "energy_above_hull_meV_per_atom": 17, "magnetic_order": "none"}, "notes_on_the_results": {"notes": ["The highest energy at which Rb 4p holds most of the states is −9.50 eV, and the next band begins 3.55 eV above that.", "The rest of the states lies in shells that aren't named, such as most elements' outer s, or in no orbital, as between the atoms. At the conduction-band bottom it is so large that the named shells are a poor description. Most metals' empty p shells aren't projected on, so their neighbours' counts and shares take in part of that weight."]}, "run_times": {"this_property": ["Our DFT code, r²SCAN+rVV10 single point with density of states (14 atoms, 60 k-points, 560-point k-mesh for the density of states): 50 s on 16 vCPUs (Intel Xeon)."]}}